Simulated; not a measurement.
{"formula": "La4Zn2Al", "space_group": "R-3m", "property": "electric field gradients and quadrupole couplings", "method": {"name": "r²SCAN", "program": "dft", "known_error": "In our tests on 74 crystals, none a known magnet or with a U, 83 quadrupole couplings lay typically 10% from the measured ones, but small ones can be far off, and in four salts with nearly degenerate d orbitals Fe's Mössbauer splittings were mostly 1.6 to 3 times too large."}, "notes": ["The gradients are for atoms at rest. Vzz is the tensor's principal value of largest size. A coupling is the size of eQVzz/h, for the isotope's tabulated quadrupole moment Q (Stone, IAEA, INDC(NDS)-0833, 2021). A site's number counts its element's sites in the structure's order.", "The gradients are those of the magnetic state, whose order, uneven filling of the orbitals or slight distortion can give a site a gradient or an asymmetry that the structure's symmetry forbids. Where it makes a site's atoms differ, the largest is given. An NQR line leaves out the hyperfine field of that order, which would split it."], "caution": "Some of these results are doubtful; see the notes after them.", "values": {"sites": {"La1": {"Vzz_1e21_V_per_m2": -11.2, "asymmetry": 0.0, "isotope": "139La", "quadrupole_coupling_size_MHz": 55.9, "highest_NQR_line_MHz": 12.0}, "La2": {"Vzz_1e21_V_per_m2": 5.19, "asymmetry": 0.0, "isotope": "139La", "quadrupole_coupling_size_MHz": 25.8, "highest_NQR_line_MHz": 5.53}, "Zn": {"Vzz_1e21_V_per_m2": -0.97, "asymmetry": 0.0, "isotope": "67Zn", "quadrupole_coupling_size_MHz": 2.86, "highest_NQR_line_MHz": 0.858}, "Al": {"Vzz_1e21_V_per_m2": -0.74, "asymmetry": 0.0, "Vzz_axis": "along c (towards a neighbouring La)", "isotope": "27Al", "quadrupole_coupling_size_MHz": 2.62, "highest_NQR_line_MHz": 0.786}}}, "structure": {"cell": {"a": 5.251, "c": 25.439}, "sites": [["La", "6c", 0, 0, 0.1302], ["La", "6c", 0, 0, 0.3825], ["Zn", "6c", 0, 0, 0.2559], ["Al", "3a", 0, 0, 0]], "relaxed_in": "r²SCAN", "starting_structure": "a calculated one from the Alexandria database"}, "ground_state": {"method": "r²SCAN", "program": "dft", "energy_above_hull_meV_per_atom": 91, "magnetic_order": "antiferromagnetic", "kind_of_order_is_decided_in_this_method": false}, "notes_on_the_results": {"notes": ["By Löwdin's projections, Al's p orbital along the axis of Vzz holds 0.81 electrons, and the two across it 0.77 each on average. These counts move charge from anions to cations, so they compare only between sites with like neighbours, and to about 0.03 electron. In our tests an imbalance of under 0.2 electron followed the gradient poorly.", "At La1, La2 and Zn, a coarser mesh of k-points may change the gradient by up to a quarter, or by 0.04 × 10²¹ V/m² where it is small.", "The remaining notes are on the crystal's structure and ground state.", "The magnetic order is undecided, since the lowest states are too close to rank with confidence. DFT often gives a metal weak moments that the real one lacks, so this one's may not be real."]}, "run_times": {"this_property": ["r²SCAN single point with electric field gradients, 2 runs (14 atoms, spin-polarised): 19 s (256 k-points) and 73 s (432 k-points) on 16 vCPUs.", "r²SCAN single point (14 atoms, 256 k-points, spin-polarised): 24 s on 16 vCPUs (AMD EPYC).", "Together these used 31 vCPU-minutes."]}}